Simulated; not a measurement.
{"formula": "BaSr3Co4O12", "space_group": "P1", "property": "surface energy and band edges", "of": {"face": "(0 1 1)", "terminations": ["BaSr, with 2 O at 0.16 Å beneath it as cut", "2 Sr, with 2 O at 0.15 Å beneath it as cut"]}, "method": {"name": "r²SCAN+U (U = 2.3 eV on Co) on a slab", "program": "dft", "known_error": "Magnets with a gap are untested, and on ten faces of other crystals ionisation energies were on average 0.8 eV too low in r²SCAN and 0.4 eV off in HSE06, and up to 1.7 and 1.1 too low. No slab in those tests had a U."}, "notes": ["The slab was started in the crystal's magnetic order, and no other was tried at the face.", "The moments are sizes, for each element's outermost atoms, however deep those lie. Each is within a sphere whose radius is about 0.4 of its atom's shortest bond, so a change in that bond at the face changes the value by that alone.", "The slab's two sides differ, so its energy and stress are their means, and any pair of numbers is in the order of the terminations.", "In the slab's middle, the orbitals that have a U started from the crystal's own filling. Near its faces they went on from a thinner slab's, which had started from that too. The free atoms were slightly shaken. The outer ions' other fillings weren't searched, and one may lie lower.", "The slab is bare and stoichiometric. A learned potential (PET-OMat) chose its cut and starting positions, from which r²SCAN+U relaxed it, with its middle held. A reconstruction may have been missed.", "The remaining notes are on the crystal's structure and ground state.", "In our tests on oxides, the gap in r²SCAN with a U missed measured ones by 0.5 eV on average, and was about as often too wide as too narrow.", "r²SCAN+U can choose the wrong magnetic order, or give one to a crystal that really has none.", "With a U, an order of the d orbitals can distort a crystal far more than it really does."], "caution": "Some of these results are doubtful; see the notes after them.", "structure": {"cell": {"a": 4.857, "b": 5.493, "c": 9.395, "alpha": 90.08, "beta": 90.67, "gamma": 90.04}, "sites": [["Ba", "1a", 0, 0, 0], ["Sr", "1a", 0.012, 0.5001, 0.5017], ["Sr", "1a", 0.5037, 0.4987, 0.1692], ["Sr", "1a", 0.5166, 0.9993, 0.6674], ["Co", "1a", 0.1764, 0.4996, 0.8305], ["Co", "1a", 0.3529, 0.9996, 0.3406], ["Co", "1a", 0.6764, 0.4997, 0.8301], ["Co", "1a", 0.8534, 0.9999, 0.3404], ["O", "1a", 0.0954, 0.2273, 0.2662], ["O", "1a", 0.1058, 0.7722, 0.2661], ["O", "1a", 0.1191, 0, 0.4922], ["O", "1a", 0.4083, 0.4997, 0.6797], ["O", "1a", 0.4327, 0.7234, 0.908], ["O", "1a", 0.4354, 0.2757, 0.9077], ["O", "1a", 0.5892, 0.0004, 0.1886], ["O", "1a", 0.6084, 0.2252, 0.4153], ["O", "1a", 0.6175, 0.7742, 0.4149], ["O", "1a", 0.9144, 0.7223, 0.752], ["O", "1a", 0.9173, 0.2769, 0.7519], ["O", "1a", 0.9367, 0.5, 0.9827]], "relaxed_in": "r²SCAN+U (U = 2.3 eV on Co)", "starting_structure": "a calculated one from the Alexandria database", "slab": {"atoms": 120, "thickness_A": 28.4, "surface_cell": {"a": 4.86, "b": 10.89, "gamma": 89.4}}}, "values": {"mean_surface_energy_J_per_m2": 0.67, "ionisation_energy_eV": [4.33, 4.83], "electron_affinity_eV": [2.66, 3.16], "mean_tensile_surface_stress_averaged_over_directions_N_per_m": 1.0, "outer_atoms_move_out_from_slab_middle_A": [{"Ba": -0.1, "Sr": -0.32}, {"Sr": -0.3}], "moment_within_spheres_of_topmost_atoms_μB": [{"Co": 0.94}, {"Co": 0.94}], "their_moment_within_spheres_in_the_crystal_μB": [{"Co": 0.93}, {"Co": 0.93}]}, "ground_state": {"method": "r²SCAN+U", "program": "dft", "energy_above_hull_meV_per_atom": 8, "magnetic_order": "antiferromagnetic", "kind_of_order_is_decided_in_this_method": false}, "notes_on_the_results": {"notes": ["Those differ slightly, which adds to the error of any difference between the runs, and can by itself fail a check.", "A calculation of the band edges in HSE06 failed.", "The cut breaks 17.0 Sr–O (2.59 to 2.81 Å) and 7.6 Ba–O (2.74 to 3.25 Å) bonds per nm², besides 1.9 Sr–O (3.40 Å) contacts, for the two new faces together.", "The remaining notes are on the crystal's structure and ground state.", "The crystal's structure is within 0.1 Å of space group Pm.", "The crystal's relaxation began in space group Pm with 20 atoms in the primitive cell, and didn't keep that symmetry.", "The magnetic order is undecided, since the lowest states are too close to rank with confidence."]}, "run_times": {"this_property": ["The learned potential PET-OMat, first guess at the structure, which DFT may not use (40 atoms): 12 s on 4 vCPUs (Intel Xeon).", "The learned potential PET-OMat, screening and relaxations of candidate slabs, 5 runs: from 76 s (at most 96 atoms, 1 face) to 6.2 min (at most 200 atoms, 8 faces) on 16 vCPUs, summing to 16 min.", "r²SCAN+U single point, 13 runs (spin-polarised): from 36 s (40 atoms, 30 k-points) to 5.0 min (120 atoms, 10 k-points, cell with vacuum) on 16 vCPUs, summing to 33 min.", "r²SCAN+U relaxation in a fixed cell, 6 runs (spin-polarised): from 1.7 min (40 atoms, 30 k-points, 6 steps) to 11 min (120 atoms, 8 k-points, cell with vacuum, 7 steps) on 16 vCPUs (AMD EPYC), summing to 32 min.", "r²SCAN+U single point with band energies, 3 runs (spin-polarised): from 26 s (40 atoms, 20 k-points, bands at 1 k-point) to 9.8 min (120 atoms, 10 k-points, bands at 22 k-points, cell with vacuum) on 16 vCPUs (AMD EPYC), summing to 19 min.", "HSE06 single point with band energies (40 atoms, 20 k-points, bands at 5 k-points, spin-polarised): 2.2 min on 32 vCPUs (AMD EPYC).", "HSE06 single point, with its SCF unconverged, 4 runs (80 atoms, 6 k-points, spin-polarised, cell with vacuum): 22 to 31 min each on 32 vCPUs (Intel Xeon), summing to 1.7 h.", "r²SCAN+U single point, with its SCF unconverged, 5 runs (120 atoms, spin-polarised, cell with vacuum): from 60 min (10 k-points) to 6.9 h (36 k-points) on 32 vCPUs, summing to 14 h.", "r²SCAN+U single point, out of memory, 2 runs (120 atoms, spin-polarised, cell with vacuum): 18 s (10 k-points) and 43 s (36 k-points) on 32 vCPUs (Intel Xeon).", "r²SCAN+U single point (120 atoms, 10 k-points, spin-polarised, cell with vacuum): 4.4 h on 32 vCPUs (Intel Xeon).", "Together these used 661 vCPU-hours.", "These runs were for 5 cuts of its faces together."]}}